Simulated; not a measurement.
{"formula": "YNiAl5", "space_group": "P4/mmm", "property": "optical response and colour of a metal", "method": {"name": "r²SCAN", "program": "dft", "known_error": "In our tests on 21 metals, its reflectance near 633 nm missed the measured one by 4 percentage points in the median, but by 19 to 28 in copper, TiN and AuAl₂, and in an earlier test by 38 in VN."}, "notes": ["The spectrum is that of independent particles, without local fields or spin–orbit coupling. The free electrons' damping isn't calculated, but taken as 0.1 eV. The transitions between bands are smeared by 0.1 eV, and their lifetimes, which would smooth peaks and dips, are left out.", "A reflectance is a flat surface's at normal incidence, and the colour is that of its mirror reflection in daylight. They and ε are means over polarisations. The film is free-standing and has that mean ε, and the sunlight is AM1.5G. The sphere is far smaller than the wavelength, and a value for a range is a mean over photon energy.", "The lowest plasmon is taken as the first energy at which ε₁ rises through zero with an ε₂ under 2, or under 5 if that zero is sharp. The strongest peak of energy loss can lie far higher. Over 8 eV ε₁ often grazes zero, so the plasmon can be many eV wide, and another zero could have counted. Its energy hasn't been tested against measurement."], "values": {"unscreened_plasma_energy_of_free_electrons_eV": 5.13, "least_unscreened_plasma_energy_over_polarisations_eV": 3.53, "polarisation_of_plasmon_and_onset": "across c", "lowest_plasmon_eV": 15.7, "interband_onset_eV": null, "reflectance_percent": {"450 nm": 55, "550 nm": 55, "633 nm": 54, "650 nm": 54}, "permittivity_at_633_nm": {"ε1": 6.6, "ε2": 25}, "interband_ε2": {"0.5 eV": 14, "0.75 eV": 15, "1 eV": 20, "1.25 eV": 23, "1.5 eV": 20, "2 eV": 24, "3 eV": 20, "5 eV": 9.0}, "colour_CIELAB": {"L*": 79, "a*": 0, "b*": 0, "C*": 0}, "sunlight_absorbed_by_an_opaque_piece_percent": 43, "daylight_through_a_10_nm_film_percent": 18, "width_of_hyperbolic_range_eV": 0.0, "absorption_of_a_small_sphere_in_water_um2_per_um3": {"400 to 700 nm": 11, "700 to 1350 nm": 5.8}, "mean_interband_ε2_from_800_to_2500_nm": 19}, "structure": {"cell": {"a": 4.2, "c": 6.808}, "sites": [["Y", "1a", 0, 0, 0], ["Ni", "1b", 0, 0, 0.5], ["Al", "1c", 0.5, 0.5, 0], ["Al", "4i", 0, 0.5, 0.3083]], "relaxed_in": "r²SCAN", "starting_structure": "a calculated one from the Open Quantum Materials Database"}, "ground_state": {"method": "r²SCAN", "program": "dft", "energy_above_hull_meV_per_atom": 42, "magnetic_order": "none"}, "notes_on_the_results": {"notes": ["The free electrons' plasma energy is 5.13 eV (5.8 across c and 3.5 along c). The plasmon is given for light polarised across c, where the crystal conducts best. That polarisation's ε₁ first rises through zero at 1.48 eV, but with an ε₂ of 18 that is too damped to count as a plasmon. The lowest zero that is sharp, or has little loss, is the plasmon at 15.70 eV.", "Up to 8 eV, the mean ε₂ of the transitions between bands has local peaks of 23 at 1.2 eV and 24 at 2.0 eV. For light polarised across c, the ε₂ of the transitions between bands is already over 1 at 0.3 eV, the lowest energy that is looked at, so no onset is given. A clear window, in which it stays under 1 just above the plasmon, is looked for only where the plasmon lies under 5 eV.", "The absorption of a small sphere of it in water has no strong, clear peak between 0.5 and 5 eV, but rises to 56 μm² per μm³ by 5 eV. The sphere's plasmon needs ε₁ near −3.5 and a small ε₂.", "From 0.57 eV to 1.47 eV, ε₁ is negative for one polarisation and positive for another, and that is the widest of several such stretches. But to count as hyperbolic it has to be larger in size than ε₂ in both, and no such range is 0.05 eV wide. Within that stretch it comes nearest at 0.91 eV, where ε is −14 + 19i across c and 18 + 26i along c."]}, "run_times": {"this_property": ["r²SCAN single point with independent-particle optics (7 atoms, 500 k-points, 47 empty bands, k·p interpolation between the k-points): 3.4 min on 4 vCPUs (AMD EPYC)."]}}